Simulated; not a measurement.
{"formula": "C10H10Cl5FeN2", "space_group": "Ama2", "property": "relaxed structure and formation energy", "method": {"name": "r²SCAN+rVV10", "program": "dft", "known_error": "On molecular and organic crystals with hydrogen in our tests, none with a Hubbard U, it put 14 formation energies 0.1 eV per atom below their measured enthalpies, and made volumes 5% too small, on average. Its competing phases and elements may have used any of our builds. Put on one zero, their energies agreed within 0.13 meV per atom in nine of ten, but about one magnetic run in fifty ended in another state."}, "notes": ["The hull is built from a list of measured and predicted phases of these elements, in the same method. Most of those were relaxed by a learned potential and then loosely by DFT, which in a few left the potential's cell as it was.", "In our tests the cohesive energies of 22 transition metals missed by 0.4 eV per atom on average, and a compound carries its elements' errors in proportion.", "The formation energy leaves out zero-point energy, which matters with so much hydrogen, and in our tests those of compounds rich in N–H bonds lay 0.06 to 0.19 eV per atom below their measured enthalpies.", "The cohesive energy is relative to free atoms, and not to free molecules.", "An organic compound can lie far above the hull and still keep, since its bonds change only over high barriers.", "The groups are judged by their atoms' distances, and leave out bonds to metals.", "A label such as N1 counts that element's sites, in the structure's order.", "The formation energy is relative to N₂ molecules, H₂ molecules, ferromagnetic bcc Fe, graphite and Cl₂ molecules.", "Our list of phases has no other structure of this formula, so none was compared.", "Without a U, the gap in r²SCAN+rVV10 of a compound with moments on an open d shell can be several times too narrow.", "r²SCAN+rVV10 can choose the wrong magnetic order, or give one to a crystal that really has none."], "values": {"formation_energy_eV_per_atom": -0.326, "energy_above_hull_meV_per_atom": 171, "cohesive_energy_eV_per_atom": 4.67, "band_gap_eV": 1.83, "gap_is_direct": false, "least_direct_gap_eV": 1.84, "density_g_per_cm3": 1.9, "volume_Å3_per_atom": 12.24, "magnetic_order": "antiferromagnetic", "kind_of_order_is_decided_in_this_method": true, "net_moment_μB_per_formula_unit": 0.0, "covalent_groups_of_non_metals_per_formula_unit": {"C10H10N2": 1}, "dimensions_of_bonding": 0, "is_polar": true, "nearest_neighbours_Å": {"N–H": 1.03, "H–C": 1.08, "C–C": 1.38, "Fe–Cl": 2.24, "H–Cl": 2.39}, "neighbours": {"N1 and N2": "1 H at 1.03 Å and 2 C at 1.34 Å (C–N–C 123°)", "H1 and H2": "1 N at 1.03 Å, facing 2 Cl at 2.39 to 2.40 Å (N–H···Cl 133 to 134°)", "H3, H4, H5 and H6": "1 C at 1.08 Å", "Fe": "5 Cl (2 at 2.24, 1 at 2.25 and 2 at 2.45 Å) [FeCl₅ trigonal bipyramid]", "C1 and C2": "3 C at 1.40 to 1.47 Å", "C3 and C4": "1 H at 1.08 Å and 2 C at 1.38 to 1.40 Å (C–C–C 120°)", "C5 and C6": "1 H at 1.08 Å, 1 N at 1.34 Å and 1 C at 1.38 Å (N–C–C 120°)", "Cl1 and Cl2": "1 Fe at 2.24 to 2.25 Å", "Cl3": "2 H at 2.39 and 2.40 Å (bonded to other atoms) and 1 Fe at 2.45 Å"}, "lowest_mixture_of_other_formulas": [{"formula": "NH4FeCl4", "space_group": "I4_1/a", "share_of_atoms": 0.357, "formation_energy_eV_per_atom": -0.904, "structure_is_from": "OQMD"}, {"formula": "C", "share_of_atoms": 0.339}, {"formula": "NH4Cl", "space_group": "P-43m", "share_of_atoms": 0.214, "formation_energy_eV_per_atom": -0.706, "structure_is_from": "the Materials Project"}, {"formula": "CH4", "space_group": "I-43m", "share_of_atoms": 0.089, "formation_energy_eV_per_atom": -0.258, "structure_is_from": "the Materials Project"}], "energy_above_that_mixture_meV_per_atom": 171}, "structure": {"cell": {"a": 16.69, "b": 11.272, "c": 7.288}, "sites": [["N", "4b", 0.25, 0.0817, 0], ["N", "4b", 0.25, 0.3676, 0.1558], ["H", "4b", 0.25, 0.0394, 0.1252], ["H", "4b", 0.25, 0.4098, 0.0305], ["H", "8c", 0.1199, 0.1885, 0.6998], ["H", "8c", 0.12, 0.2678, 0.4616], ["H", "8c", 0.1262, 0.0839, 0.9978], ["H", "8c", 0.1261, 0.3671, 0.1592], ["Fe", "4a", 0, 0, 0.3361], ["C", "4b", 0.25, 0.1977, 0.6701], ["C", "4b", 0.25, 0.2583, 0.4909], ["C", "8c", 0.178, 0.2868, 0.4028], ["C", "8c", 0.178, 0.1675, 0.7569], ["C", "8c", 0.1794, 0.109, 0.9225], ["C", "8c", 0.1794, 0.3417, 0.2342], ["Cl", "4a", 0, 0, 0.6449], ["Cl", "8c", 0.0079, 0.17, 0.1767], ["Cl", "8c", 0.1461, 0.4833, 0.8355]], "relaxed_in": "r²SCAN+rVV10", "before_relaxation": {"source": "a measured one from the Crystallography Open Database", "space_group": "Ama2", "cell": {"a": 16.651, "b": 11.682, "c": 7.276}, "sites": [["N", "4b", 0.25, 0.088, 0], ["N", "4b", 0.25, 0.3722, 0.1601], ["H", "4b", 0.25, 0.0528, 0.1038], ["H", "4b", 0.25, 0.4079, 0.0567], ["H", "8c", 0.1302, 0.1908, 0.7023], ["H", "8c", 0.1296, 0.272, 0.4601], ["H", "8c", 0.1319, 0.0943, 0.9795], ["H", "8c", 0.1318, 0.3646, 0.177], ["Fe", "4a", 0, 0, 0.337], ["C", "4b", 0.25, 0.2011, 0.6721], ["C", "4b", 0.25, 0.2622, 0.4919], ["C", "8c", 0.1783, 0.2903, 0.4052], ["C", "8c", 0.1789, 0.1718, 0.7569], ["C", "8c", 0.1799, 0.1145, 0.9224], ["C", "8c", 0.1795, 0.346, 0.2362], ["Cl", "4a", 0, 0, 0.6454], ["Cl", "8c", 0.0074, 0.1658, 0.1828], ["Cl", "8c", 0.1461, 0.4852, 0.8352]]}}, "measured": ["Measured at 173 K: a = 16.651 Å, b = 11.682 Å and c = 7.276 Å (Dolling et al., Chemical Communications, 2001; COD 7114914). The relaxed volume is 3.1% smaller. In the measured cell, the relaxed fractional coordinates put every atom but H within 0.08 Å of its measured place, and every H within 0.23 Å. A measured place of H is often rough, above all where it was found with X-rays, which hardly see H and put it too near the atom that it is bonded to."], "notes_on_the_results": {"notes": ["DFT reaches this structure both by itself and after a learned potential has taken the relaxation's first steps. No distortion of lower symmetry was looked for, except any that an order of spins or orbitals brings, so the crystal may be unstable against one.", "The strongest bonds, judged by their lengths, form separate C₁₀H₁₀N₂ and FeCl₅ groups, and the shortest contact between those is H–Cl at 2.39 Å. Between atoms other than H it is N–Cl at 3.19 Å.", "The band gap is indirect, from a point near k = (0.5, 0.44, 0) to the zone-boundary point k = (0, 0.5, 0.5). The least direct gap lies at the zone-boundary point k = (0.5, 0.5, 0.5). Here k is in the reciprocal axes of the conventional cell."]}, "run_times": {"relaxation_and_ground_state": ["The learned potential PET-OMat, first guess at the structure, which DFT may not use (56 atoms): 25 s on 4 vCPUs (AMD EPYC).", "r²SCAN+rVV10 single point, 15 runs: from 5 s (56 atoms, 12 k-points, light settings) to 38 s (112 atoms, 8 k-points, spin-polarised, light settings) on 16 vCPUs, summing to 5.5 min.", "r²SCAN+rVV10 relaxation, 5 runs (56 atoms, spin-polarised): from 22 s (16 k-points, 2 steps) to 87 s (64 k-points, 3 steps) on 16 vCPUs, summing to 4.4 min.", "r²SCAN+rVV10 single point with band energies, 3 runs (56 atoms, 64 k-points, spin-polarised): from 1.8 min (bands at 42 k-points) to 3.2 min (bands at 71 k-points) on 16 vCPUs (Intel Xeon), summing to 6.9 min.", "Together these used 4.5 vCPU-hours."]}}